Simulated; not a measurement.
{"defect": "interstitial O", "stack": "amorphous HfO₂ and amorphous SiO₂ between TiN(001) electrodes with 1.7 more O per nm²", "series": ["Interstitial O, in a stack of amorphous HfO₂ and amorphous SiO₂ between TiN(001) electrodes with 1.7 more O per nm², by its depth", "Interstitials beside the boundary between the oxides, in the film of interface 1, in a stack of amorphous HfO₂ and amorphous SiO₂ between TiN(001) electrodes with 1.7 more O per nm², by the element"], "model": "The clean cell has 311 atoms and an area of 116 Å², with sides of 10.8 and 10.8 Å. It repeats the electrode and the oxide with no vacuum, so it's a shorted capacitor with two interfaces, whose outer planes of metal are 23.0 Å apart. The amorphous HfO₂ lies at interface 1 and reaches 12.2 Å from it, and the amorphous SiO₂ at interface 2. The electrode is 5 atomic planes of rock-salt TiN(001). It has r²SCAN's lattice. The oxide has 2 O atoms beyond its formula for each interface. So thin a glass lies partly in layers along the electrodes. The clean stack has fields of its own, which a charged defect feels: its bands fall towards the boundary between the oxides from both sides, by about 1.2 eV through the SiO₂. The learned potential PET-MAD melted the oxide and cooled it over 19 ps to its bulk's density, with springs that kept the electrode whole, the silica fully bonded and the layers from mixing. r²SCAN took the lowest of 3 such stacks, tried 56 local disturbances on it (none of the last round lowered it by over 0.06 eV), and relaxed its atoms and period. It is one model, and a real interface has many structures. A barrier comes from a straight line through the oxide's inner potentials, extended towards the metal, though in a glass they can bend. ", "method": "Plane-wave PAW DFT, with waves that fade out about a cutoff of 510 eV and end at 561, a shifted 2×2×1 k-mesh and 0.2 eV of Gaussian smearing, extrapolated to none. The meta-GGA r²SCAN and the screened hybrid HSE06 each relaxed all the atoms, and the meta-GGA LAK is a single point on r²SCAN's structures. Each functional's last run had a search for lower electronic states, and a free spin unless a note says otherwise. A hybrid gives the oxide the widest gap of these, and is the least suited to the metal. The learned potential PET-MAD relaxed 28 starts at this site. r²SCAN relaxed 3 of the resulting forms, and then the lowest with its ions moved as for a higher and a lower charge. HSE06 began from r²SCAN's lowest, from any near rival of another charge, and with those moves if a level lay near the Fermi level. Before r²SCAN's lowest form was chosen, another learned potential relaxed 64 distortions of the best so far, and r²SCAN relaxed 3 of the new forms that it gave. The lattice is the clean stack's. Every formation energy includes r²SCAN's step to a 4×4×1 mesh, which is +0.02 eV. The oxide's band edges are its bulk's in the same functional, lined up by the potential at its inner atoms. A glass's lie in the tails of its bands. The cell is neutral, so any charge on the defect comes from the electrodes, whose Fermi level sets it. Every value is for this cell's 8.6 × 10¹³ defects per cm², with no correction to a lone defect. Inside the oxide that density favours smaller charges, lowers a positive defect's levels and raises a negative one's. No value has vibrations or temperature.", "known_errors": "Against 10 measured barriers for electrons, in stacks with stoichiometric interfaces, HSE06 was 1.34 eV off on average (42% of their size), mostly too low. That failed our check, as it did no better between like cases than predicting no change. Against 8 measured barriers for electrons, in stacks with oxidised interfaces, HSE06 was 0.80 eV off on average (25% of their size), mostly too low. That failed our check, as it did no better between like cases than predicting no change. A defect's shift of the barrier had the measured sign in 9 of 9 cases in HSE06, as a median over sites, though 7 of those medians were under 0.1 eV. No formation energy or size of a shift was checked. Where this model's barriers differ from a real gate's, a defect inside the oxide can take another charge there, and its energy differs by about its charge times that. In r²SCAN, doubling the cell's area (at one k-point) lowered the formation energies of charged defects inside the oxide by 0.07 to 0.21 eV in HfO₂ (four cases, averaging 3.5% of their mean size) and by 0.4 to 0.5 eV in SiO₂ (three, 23%). It moved two in amorphous Al₂O₃ by −0.1 and +0.7 eV, the second of which had rebuilt the small cell's glass, and two at an interface by up to 0.06 eV. A harder search, from other random starts, agreed within 0.02 eV in 22 of 23 sampled cases, and lowered one O vacancy in a glass by 1.4 eV (23%). Both used only PET-MAD. Further starts from another learned potential lowered 5 of 50 cases by over 0.1 eV, by a median of 0.4 eV (19%) and up to 4.8, and the method says whether this case had those. No search annealed, so a lower form can still be missed, above all in a glass.", "notes": ["In HSE06 and r²SCAN the bonding also changed over 5 Å from the defect (12 bonds), which is particular to this model, and the bands' shifts include that dipole. Atoms there moved by up to 1.5 Å, so in another cell the energy could differ by half an eV or more.", "Only places within 3 to 4 Å of one void were tried, and in a glass a search from 1 Å away has ended half an eV apart."], "conventions": "A formation energy exchanges atoms with O₂ molecules. Edges and peaks count from the Fermi level, and the near atoms' places from the defect, with z rising through the oxide from interface 1 to 2. The barrier runs from the Fermi level to the oxide's conduction edge, and HSE06's is for its own relaxed stack. The bands' shift fades towards a far electrode because the two are shorted. A peak is one in the density of Kohn–Sham states on the oxide's atoms near the defect, between −5 and +2.8 eV, and isn't a charge transition level. An orbital of both spins that lay wholly on those atoms would count as two states. The defect's charge state counts from the clean site, and is inferred from the count of electrons, the spin and the electrode's gain of Bader electrons, where those agree. Other charge states are given if they were found within 0.7 eV in r²SCAN, or 0.35 in HSE06. The electrode's gain is a tenth to four fifths of the charge, since the oxide's polarisation offsets part of it, and its outer layer can take part.", "formation_energy_eV": {"HSE06": -5.4, "LAK": -5.77, "r²SCAN": -5.63}, "inferred_charge_state": {"HSE06": "−2", "LAK": "−2", "r²SCAN": "−2"}, "agreement_of_the_functionals": {"formation_energy": "the same sign in all, with a spread of 0.37 eV, or 7% of its mean size"}, "relaxed_structure": {"HSE06": {"bonds_angstrom": {"O312": {"Hf226": 1.93, "Hf159": 2.0}}, "new_bonds_between_host_atoms_angstrom": {"Hf131–O212": 2.08, "O135–Hf190": 2.43, "Hf136–O194": 2.16, "Hf136–O225": 2.11, "Hf137–O178": 2.44, "O142–Hf216": 2.19, "O150–Hf220": 2.01, "Hf152–O183": 2.83, "O154–Hf227": 2.23, "Hf172–O212": 2.1, "O179–Hf199": 2.21, "Hf182–O288": 2.09, "O185–Hf228": 2.81, "Hf196–O202": 2.13, "Hf200–O202": 2.1, "O212–Hf229": 2.08}, "broken_bonds_angstrom": {"N111–Hf199": 3.3, "Hf131–O225": 3.09, "Hf133–O183": 2.85, "O134–Hf220": 3.1, "Hf136–O142": 4.1, "Hf136–O179": 3.19, "O141–Hf227": 2.83, "O144–Hf182": 3.08, "O146–Hf182": 2.88, "Hf152–O202": 3.48, "Hf159–O212": 3.95, "O184–Hf220": 3.31, "O203–Hf227": 3.55, "O212–Hf226": 4.08, "Hf229–O247": 3.29}, "largest_move_of_a_host_atom_angstrom": {"within 5 Å": 3.02, "beyond": 1.47}, "near_atoms_angstrom": {"O312": [0.0, 0.0, 0.0], "Hf226": [-1.54, 1.11, -0.38], "Hf159": [0.64, -1.63, -0.98], "O157": [-2.5, -0.51, -1.06], "O231": [-0.22, 2.76, -0.31], "O173": [2.5, -0.8, -1.03], "O244": [1.02, -2.47, 1.03], "O193": [-0.25, -2.75], "Hf131": [1.25, 2.61, 1.07], "O212": [2.48, 1.83, -0.4], "O221": [-1.02, -2.89, -0.84], "O170": [-0.04, 2.08, 2.45], "O144": [-1.49, 1.84, -2.27], "O263": [-2.41, 1.67, 1.5], "Si273": [-1.48, 1.56, 2.9], "Si275": [2.26, -2.09, 2.0], "O176": [-1.38, 0.05, 3.46]}}, "r²SCAN": {"bonds_angstrom": {"O312": {"Hf226": 1.94, "Hf159": 2.01}}, "new_bonds_between_host_atoms_angstrom": {"Hf131–O212": 2.08, "O135–Hf190": 2.46, "Hf136–O225": 2.12, "Hf137–O178": 2.46, "O142–Hf216": 2.18, "O150–Hf220": 2.01, "Hf152–O183": 2.8, "O154–Hf227": 2.24, "Hf172–O212": 2.09, "O179–Hf199": 2.22, "Hf182–O288": 2.1, "O185–Hf228": 2.79, "Hf196–O202": 2.13, "Hf200–O202": 2.09, "O212–Hf229": 2.08}, "broken_bonds_angstrom": {"N111–Hf199": 3.28, "Hf131–O225": 3.04, "O134–Hf220": 3.06, "Hf136–O142": 4.12, "Hf136–O179": 3.18, "O144–Hf182": 3.09, "O146–Hf182": 2.91, "Hf152–O202": 3.47, "Hf159–O212": 3.93, "O184–Hf220": 3.25, "O203–Hf227": 3.52, "O212–Hf226": 4.07}, "largest_move_of_a_host_atom_angstrom": {"within 5 Å": 2.98, "beyond": 1.44}}}, "other_minima_without_the_electronic_search": {"r²SCAN": [{"eV_higher": 1.29, "bonded_to": "two Hf"}, {"eV_higher": 1.45, "bonded_to": "two Hf"}, {"eV_higher": 1.54, "bonded_to": "two Hf"}, {"eV_higher": 6.24, "bonded_to": "two Hf and one O"}]}, "electrons": {"HSE06": {"oxide_edges_nearest_the_defect_in_the_clean_stack_eV": {"valence": -4.41}, "those_edges_as_the_layer_of_defects_shifts_them_eV": {"valence": -4.34, "conduction": 1.22}, "peaks_that_it_adds_in_that_gap": "none found", "bader_electrons_gained_by_the_electrode": -0.96, "bader_charges": {"O312": -1.32, "Hf226": 2.73, "Hf159": 2.76}, "their_changes_from_the_clean_stack": {"Hf226": 0.01, "Hf159": -0.02}, "spin_on_the_near_atoms_muB": 0.0, "shift_of_the_oxide's_bands_eV_by_distance_from_that_interface": {"5 Å": 0.27, "8 Å": 0.15, "11 Å": 0.17, "15 Å": 0.17, "19 Å": 0.05}}, "LAK": {"oxide_edges_nearest_the_defect_in_the_clean_stack_eV": {"valence": -3.78, "conduction": 0.8}, "those_edges_as_the_layer_of_defects_shifts_them_eV": {"valence": -3.58, "conduction": 1.0}, "peaks_that_it_adds_in_that_gap": "none found", "bader_electrons_gained_by_the_electrode": -0.97, "bader_charges": {"O312": -1.33, "Hf226": 2.74, "Hf159": 2.77}, "their_changes_from_the_clean_stack": {"Hf226": 0.01, "Hf159": -0.02}, "spin_on_the_near_atoms_muB": 0.0, "shift_of_the_oxide's_bands_eV_by_distance_from_that_interface": {"5 Å": 0.29, "8 Å": 0.23, "11 Å": 0.27, "15 Å": 0.24, "19 Å": 0.08}}, "r²SCAN": {"oxide_edges_nearest_the_defect_in_the_clean_stack_eV": {"valence": -3.64, "conduction": 0.8}, "those_edges_as_the_layer_of_defects_shifts_them_eV": {"valence": -3.46, "conduction": 0.99}, "peaks_that_it_adds_in_that_gap": "none found", "bader_electrons_gained_by_the_electrode": -0.95, "bader_charges": {"O312": -1.3, "Hf226": 2.69, "Hf159": 2.72}, "their_changes_from_the_clean_stack": {"Hf226": 0.01, "Hf159": -0.02}, "spin_on_the_near_atoms_muB": 0.0, "shift_of_the_oxide's_bands_eV_by_distance_from_that_interface": {"5 Å": 0.28, "8 Å": 0.22, "11 Å": 0.26, "15 Å": 0.24, "19 Å": 0.07}}}, "run_times": ["search of the defect's forms with the learned potential PET-MAD (312 atoms): 625 s on 16 vCPUs (AMD EPYC).", "relaxation with r²SCAN, 2 runs (311 atoms): 142 to 904 s each on 16 vCPUs (AMD EPYC).", "single point with r²SCAN, 4 runs (311 to 312 atoms): 472 to 1,706 s each on 32 vCPUs (AMD EPYC, Intel Xeon).", "relaxation with r²SCAN, 8 runs (312 atoms): 464 to 879 s each on 32 vCPUs (AMD EPYC, Intel Xeon).", "relaxations with a learned potential, and not DFT (312 atoms): 12 s on one shared H100.", "single point with HSE06 (311 atoms): 339 s on one H100.", "relaxation with HSE06 (311 atoms): 56 s on one H100.", "single point with HSE06, 2 runs (311 to 312 atoms): 262 to 306 s each on one H200.", "relaxation with HSE06, 2 runs (311 to 312 atoms): 59 to 85 s each on one H200.", "single point with LAK, 2 runs (311 to 312 atoms): 738 to 1,411 s each on 32 vCPUs (AMD EPYC, Intel Xeon)."]}